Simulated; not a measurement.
{"formula": "Ge7Si9", "space_group": "P1", "property": "Bader charges", "method": {"name": "r²SCAN, with Bader's analysis of the density", "program": "our DFT code", "known_error": "In our tests on over 100 crystals, our DFT code's and VASP's mean charges of an element differed by 0.01 e in the median, and by about 0.3 e at most, in perchlorates, where our DFT code's match a calculation with all the electrons."}, "notes": ["Sites are numbered by element in the order of the structure's list, and are given only where an element's atoms differ by 0.05 e or more.", "A Bader charge is not an oxidation state: in a salt it's usually smaller, and in an alloy it also counts how the atoms share the space.", "Our own script averages the atoms' charges, and gives any maximum of the density on a bond between two like atoms of a non-metal or metalloid to those atoms."], "structure": {"cell": {"a": 6.78, "b": 7.827, "c": 13.557, "alpha": 90.01, "beta": 99.57, "gamma": 106.76}, "sites": [["Ge", "1a", 0, 0, 0], ["Ge", "1a", 0.0015, 0.2531, 0.2555], ["Ge", "1a", 0.1215, 0.5346, 0.8435], ["Ge", "1a", 0.1258, 0.2879, 0.0949], ["Ge", "1a", 0.4923, 0.8747, 0.1268], ["Ge", "1a", 0.4906, 0.127, 0.874], ["Ge", "1a", 0.4923, 0.8735, 0.6248], ["Ge", "1a", 0.4969, 0.6277, 0.3798], ["Ge", "1a", 0.6184, 0.1606, 0.2229], ["Ge", "1a", 0.6187, 0.9049, 0.9677], ["Ge", "1a", 0.6229, 0.412, 0.9706], ["Ge", "1a", 0.6242, 0.1624, 0.7174], ["Ge", "1a", 0.6278, 0.6572, 0.2218], ["Ge", "1a", 0.993, 0.5011, 0.5024], ["Si", "1a", 0.003, 0.7542, 0.253], ["Si", "1a", 0.1157, 0.0312, 0.8411], ["Si", "1a", 0.1154, 0.7848, 0.5952], ["Si", "1a", 0.1186, 0.7798, 0.0965], ["Si", "1a", 0.1218, 0.5375, 0.3464], ["Si", "1a", 0.1242, 0.0302, 0.3485], ["Si", "1a", 0.1238, 0.2815, 0.5957], ["Si", "1a", 0.494, 0.1265, 0.3802], ["Si", "1a", 0.494, 0.3795, 0.6253], ["Si", "1a", 0.4971, 0.6265, 0.873], ["Si", "1a", 0.4998, 0.3795, 0.127], ["Si", "1a", 0.6166, 0.4047, 0.4721], ["Si", "1a", 0.621, 0.6556, 0.7192], ["Si", "1a", 0.6255, 0.9124, 0.4704], ["Si", "1a", 0.9918, 0.7533, 0.7489], ["Si", "1a", 0.9965, 0.0027, 0.5023], ["Si", "1a", 0.9983, 0.5058, 0.0015], ["Si", "1a", 0.9989, 0.2509, 0.7496]], "relaxed_in": "r²SCAN", "starting_structure": "a calculated one from the Open Quantum Materials Database"}, "values": {"mean_charges_e": {"Ge": -0.21, "Si": 0.16}, "charges_of_unlike_sites_e": {"Ge1": -0.18, "Ge2": -0.18, "Ge3": -0.34, "Ge4": -0.18, "Ge5": -0.1, "Ge6": -0.1, "Ge7": -0.27, "Ge8": -0.28, "Ge9": -0.18, "Ge10": -0.1, "Ge11": -0.27, "Ge12": -0.2, "Ge13": -0.2, "Ge14": -0.35, "Si1": 0.11, "Si2": 0.18, "Si3": 0.16, "Si4": 0.19, "Si5": 0.26, "Si6": 0.08, "Si7": 0.08, "Si8": 0.1, "Si9": 0.11, "Si10": 0.27, "Si11": 0.38, "Si12": 0.17, "Si13": 0.1, "Si14": 0.17, "Si15": 0.09, "Si16": 0.02, "Si17": 0.26, "Si18": 0.18}, "mean_basin_volumes_Å3": {"Ge": 22.8, "Si": 19.9}}, "ground_state": {"method": "r²SCAN", "program": "our DFT code", "energy_above_hull_meV_per_atom": 9, "magnetic_order": "none"}, "notes_on_the_results": {"notes": ["The remaining notes are on the crystal's structure and ground state.", "At its size, the gap in r²SCAN is typically 20 to 40% too narrow, by our tests, and can be under half the real one."]}, "run_times": {"this_property": ["Our DFT code, r²SCAN single point with Bader charges (32 atoms, 72 k-points): 58 s on 16 vCPUs (AMD EPYC)."]}}